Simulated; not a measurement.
{"formula": "RuGa3", "space_group": "P4_2/mnm", "property": "Seebeck coefficient against doping and temperature", "of": {"carriers": "holes"}, "method": {"name": "Boltzmann equation at a constant relaxation time, on HSE06's bands with spin–orbit coupling, as our own script fitted them to its levels and r²SCAN's", "program": "The DFT code and BoltzTraP2 26.3.1", "known_error": "In our tests on 16 doped crystals with gaps under 1 eV in r²SCAN, it missed 66 measured coefficients by 20 μV/K in the median, and nine in ten by under 70."}, "notes": ["BoltzTraP2 interpolated the bands from 225 k-points that symmetry leaves distinct, and misses further points near the edges by about 3 meV.", "In an intermetallic compound of a transition metal, HSE06 can make the gap far too wide.", "Each mass is that of one parabolic band with as many holes and the same conductivity or Seebeck coefficient. Those are of the holes alone, and count the undoped crystal's own among them.", "The values without an axis are for grains of all orientations side by side.", "While one sign of carrier conducts, the coefficient depends on how the relaxation time changes with energy, and not on its length. The second set of values has scattering in proportion to the density of states, which in doped crystals missed measurements by more, nearly always falling short, and sometimes had the wrong sign.", "Doping only moves the Fermi level in the static crystal's bands, which is crude at 10²¹ per cm³. Phonon drag and polarons are left out, and whether the crystal can be so doped or so heated isn't calculated.", "The remaining notes are on the crystal's structure and ground state.", "In an intermetallic compound, boride, carbide or silicide of a transition metal, the gap in r²SCAN can be too wide as well as too narrow."], "caution": "Some of these results are doubtful; see the notes after them.", "structure": {"cell": {"a": 6.461, "c": 6.727}, "sites": [["Ru", "4f", 0.1598, 0.1598, 0], ["Ga", "4c", 0, 0.5, 0], ["Ga", "8j", 0.3455, 0.3455, 0.2655]], "relaxed_in": "r²SCAN", "starting_structure": "a measured one from the Crystallography Open Database"}, "values": {"net_doping_per_cm3": [1e+18, 1e+19, 1e+20, 1e+21], "seebeck_coefficient_microvolt_per_K": {"300 K": [476, 282, 116, 38], "600 K": [574, 378, 193, 83], "900 K": [420, 440, 258, 121]}, "seebeck_coefficient_with_scattering_by_density_of_states_microvolt_per_K": {"300 K": [420, 227, 70, -10], "600 K": [508, 312, 127, -4], "900 K": [412, 362, 175, 19]}, "seebeck_coefficient_by_axis_microvolt_per_K": {"a": {"300 K": [476, 282, 114, 44], "600 K": [572, 376, 191, 96], "900 K": [421, 445, 264, 138]}, "c": {"300 K": [477, 282, 117, 32], "600 K": [576, 380, 195, 66], "900 K": [418, 436, 252, 99]}}, "conductivity_over_relaxation_time_1e18_per_ohm_m_s": {"300 K": [0.081, 0.8, 7.4, 43], "600 K": [0.069, 0.69, 6.4, 41], "900 K": [0.12, 0.56, 5.2, 37]}, "conductivity_over_relaxation_time_by_axis_1e18_per_ohm_m_s": {"a": {"300 K": [0.067, 0.67, 6.2, 33], "600 K": [0.057, 0.56, 5.2, 33], "900 K": [0.097, 0.46, 4.3, 31]}, "c": {"300 K": [0.11, 1.1, 9.9, 62], "600 K": [0.094, 0.93, 8.7, 55], "900 K": [0.16, 0.76, 7.1, 47]}}, "undoped_seebeck_coefficient_microvolt_per_K": {"600 K": 358, "900 K": 298}, "undoped_seebeck_coefficient_with_scattering_by_density_of_states_microvolt_per_K": {"600 K": 442, "900 K": 348}, "undoped_seebeck_coefficient_by_axis_microvolt_per_K": {"a": {"600 K": 349, "900 K": 298}, "c": {"600 K": 368, "900 K": 300}}, "undoped_conductivity_over_relaxation_time_1e18_per_ohm_m_s": {"600 K": 0.0037, "900 K": 0.092}, "undoped_conductivity_over_relaxation_time_by_axis_1e18_per_ohm_m_s": {"a": {"600 K": 0.0031, "900 K": 0.076}, "c": {"600 K": 0.005, "900 K": 0.12}}, "undoped_carriers_of_each_sign_per_cm3": {"600 K": 3.8e+16, "900 K": 1.2e+18}, "fermi_level_below_the_valence_band_top_eV": {"300 K": [-0.08, -0.02, 0.07, 0.29], "600 K": [-0.22, -0.1, 0.04, 0.26], "900 K": [-0.34, -0.21, -0.02, 0.23]}, "conductivity_mass_in_electron_masses": {"300 K": [0.35, 0.35, 0.38, 0.66], "600 K": [0.41, 0.41, 0.44, 0.7], "900 K": [0.51, 0.51, 0.54, 0.77]}, "seebeck_mass_in_electron_masses": {"300 K": [0.88, 0.88, 0.93, 1.3], "600 K": [0.94, 0.94, 0.97, 1.4], "900 K": [1.1, 1.1, 1.1, 1.5]}, "highest_power_factor_over_relaxation_time_1e10_W_per_m_K2_s": {"300 K": 10, "600 K": 28, "900 K": 54}, "doping_at_that_power_factor_per_cm3": {"300 K": 7e+19, "600 K": 1e+21, "900 K": 1e+21}, "seebeck_coefficient_at_that_power_factor_microvolt_per_K": {"300 K": 134, "600 K": 83, "900 K": 121}, "with_a_coefficient_of_at_least_100_microvolt_per_K": {"highest_power_factor_over_relaxation_time_1e10_W_per_m_K2_s": {"600 K": 25}, "doping_at_that_power_factor_per_cm3": {"600 K": 2e+20}, "seebeck_coefficient_at_that_power_factor_microvolt_per_K": {"600 K": 143}}, "gap_of_these_bands_eV": 0.8}, "ground_state": {"method": "r²SCAN", "program": "dft", "energy_above_hull_meV_per_atom": 0, "magnetic_order": "none"}, "notes_on_the_results": {"notes": ["The bands are r²SCAN's, corrected by a fit to HSE06's own levels at 36 k-points. Near the edges the fit misses a point that is left out of it by about 5 meV, on average.", "The bands have a gap of 0.80 eV, against a gap of 0.58 eV in r²SCAN with spin–orbit coupling.", "Within 0.3 eV of their top, the valence bands have maxima at a point near k = (0.43, 0.43, 0.5) (4 valleys). Here k is in the reciprocal axes of the conventional cell. Valleys with a barrier of under 15 meV between them count as one.", "The undoped crystal's own electrons and holes change the coefficient by 10 μV/K or more up to 10¹⁸ per cm³ at 900 K, and the second set's often at heavier doping and lower temperature too. Those values hang on the gap, and on giving electrons and holes the same relaxation time.", "The undoped values hang on the gap, and the coefficient above all on the assumption that electrons and holes have the same relaxation time. At 600 K they hold only for a perfect crystal, since a real one's defects can outnumber so few carriers. At 300 K the gap is too wide for the sums to give them.", "The highest power factor is sought among the dopings of 10¹⁷ to 10²¹ per cm³ that give the coefficient the carriers' own sign, and leave the Fermi level within 0.5 eV of the gap. At 600 and 900 K it is still rising at one of those limits. At 600 K its coefficient is under 100 μV/K in size, so the carriers' own conduction of heat would leave a poor thermoelectric."]}, "run_times": {"this_property": ["r²SCAN+SOC single point with band energies, 8 runs (16 atoms, 5×5×5 k-mesh): from 18 s (bands at 6 k-points) to 51 s (bands at 58 k-points) on 16 vCPUs (AMD EPYC), summing to 4.4 min.", "Gaussian-process model of a hybrid's correction to the bands, 3 runs: 2 to 3 s each on 4 vCPUs (AMD EPYC), summing to 8 s.", "HSE06+SOC single point with band energies, 5 runs (16 atoms, 3×3×3 k-mesh, bands at 6 k-points, light settings): 62 to 93 s each on 32 vCPUs (AMD EPYC), summing to 6.5 min.", "BoltzTraP2, band interpolation and Boltzmann transport (16 atoms, 11 bands, 225 irreducible k-points): 12 s on 4 vCPUs (AMD EPYC).", "BoltzTraP2, band interpolation and search for valleys (16 atoms, 11 bands, 225 irreducible k-points): 11 s on 4 vCPUs (AMD EPYC).", "Together these used 4.7 vCPU-hours."]}}